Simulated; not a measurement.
{"step": "Ru(C6H6)(chd)* → Ru(C6H6)* + chd*", "covered_by": "O*, 10 in the cell, or 5.9 a nm²", "abbreviations": {"chd": "1,3-cyclohexadiene, C6H8", "C6H6": "benzene, C6H6"}, "face": "Ru(10-15)", "about": "Part of a network of reactions for the thermal atomic layer deposition of Ru on itself. The slab was cut from the crystal at rev-vdW-DF2's lattice (a = 2.711, c = 4.276 Å), and is 7.2 Å thick, with its lowest 50% of atoms held. It has narrow (0001) terraces, between steps of both close-packed sorts. In rev-vdW-DF2's tests of this slab with Cl, CO and an adatom, a finer k-mesh than the energies' moved an energy of adsorption by up to 0.01 eV (0.6%), a wider cell (where the site was the same) by 0.01 eV (0.6%), and more held layers by 0.13 eV (7.0%), where the percentages are of those energies' mean size.", "method": "Plane-wave PAW DFT in our DFT code. rev-vdW-DF2 made the structures and vibrations, from starts that learned potentials proposed, and r²SCAN+rVV10, optB88-vdW and RPBE are single points on those structures. optB88-vdW is close kin to rev-vdW-DF2, so their agreement shows little. RPBE has no dispersion, so it binds large fragments too weakly, to the slab and to each other. A star marks what is adsorbed. Energies are electronic, with no zero-point energy unless they say so. PET-MAD ran with D3 dispersion. The slab is Ru100, with its lowest 50 atoms held, in a cell of 1.69 nm² by 25 Å, with a dipole correction. Its k-mesh is 2×2 shifted for structures and 2×2 shifted for energies, which are extrapolated from a Gaussian smearing of 0.2 eV. Each energy had a search for lower electronic states. rev-vdW-DF2's also tested for a magnet, and the other methods have spin only where it found one. In a bond or a structure the slab's atoms are marked (s) and the layer's (l), and z is from the slab's highest atom under the layer alone. Atoms count as bonded within 1.22 times the sum of their covalent radii plus 0.1 Å, and hollows of different stacking aren't told apart. Wavenumbers are with the slab held still, so by the reduced mass the stretch of a bond to one of its atoms is too low, by up to about half where that atom is much the lighter. The layer is held still too, so the stretch of a heavy atom's bond to one of its light atoms can be several times too low. The layer's copies are spectators, and whatever the equation names is added to them. Every structure has that same count, which stay whole on the slab but are arranged anew, and its energy is taken against the layer alone, as its own search arranged it, which needn't be the lowest way. What is added can squeeze the spectators into the rest of a small cell, which can cost more than on a wide face at this coverage. Only a metal atom that is added, bare or in a complex, may bond to spectators, and not if one of its ligands is their like. Any other bond to one counts as another species, and so as another step. Whether such a layer would form, or last at a process's temperature, isn't tested here. Each reactant and product is at its lowest found, in a cell of its own with the whole layer. But Ru(C6H6)(chd)* was sought by landing the free molecule, so a lower form may lie behind a barrier. A path may pass through such a form, and the values still count from the given one.", "the_layer_alone_in_rev-vdW-DF2": {"copies_by_their_bonds": {"O to 3 Ru": 8, "O to 2 Ru": 2}}, "search": "The learned potential PET-MAD began 32 scans, tried tops in 96 further arrangements of the spectators, and refined the lowest. Another search began from a low pose of Ru(C6H6)(chd)* that DFT had relaxed. DFT tried only the lowest few paths, and a lower one may exist. Moves between sites, of the spectators too, are taken to be faster than the step.", "known_errors": ["Against 15 barriers of small molecules on Ru, Rh, Ir and NiAl, derived from measurements (three are those of functionals that match molecular beams, one of them RPBE), the mean absolute error was 0.41 eV (46% of the mean size) in rev-vdW-DF2, 0.50 (55%) in r²SCAN+rVV10, 0.35 (39%) in optB88-vdW and 0.16 (18%) in RPBE. On average rev-vdW-DF2 put the 7 from the gas 0.56 eV (77%) too low, the 5 splittings on the surface 0.29 eV (31%) too low and the 3 recombinations 0.28 eV (22%) too high. In rev-vdW-DF2, 29 differences between them of over 0.2 eV (0.87 on average) were 58% off, and 86% had the right sign. So rev-vdW-DF2 missed our pass mark (0.2 eV and 25%, with differences under 50% off and 85% right in sign). RPBE met it. Trends between faces are barely tested. No measured case had a halogen, a precursor or a large ligand, or was on Mo or a silicide.", "In all 26 whole reactions that were checked against tabulated enthalpies (of metal halides, carbonyls and RuO₄), all four methods put the way from the gaseous precursor to the film too far uphill, by a mean 1.6 to 1.9 eV a molecule (47% to 57% of the mean size). Their spread doesn't show this error, and how it's shared among the steps is unknown.", "That check is of clean faces. Among spectators only two values were checked, water's binding among O on Ru and CO's barrier to burning among O on Rh (with 0.44 of a layer, against the measured 0.5), and the mean absolute error was 0.18 eV (20% of the mean size) in rev-vdW-DF2, 0.33 (37%) in r²SCAN+rVV10, 0.18 (21%) in optB88-vdW and 0.27 (30%) in RPBE. These are too few for a pass.", "A lower arrangement may exist. A fragment that is no step's reactant has seldom had such a start.", "Of 161 random states and tops on covered faces, a search twice as long from another seed found one lower by over 0.1 eV for 29 (18%), by 1.12 eV at most, and only a higher one for 25. It found one for 1 of the 2 that had none.", "In 14 random cases with no spin in the narrower cells, VASP's r²SCAN+rVV10 gave the saddles' heights over their two ends within 0.008 eV of this program's on average (1.0% of their mean size), and 0.04 eV at worst."], "outcome": "In DFT a rough band between a minimum of the reactants and one of the products showed no saddle above both, so the top is the highest minimum on it.", "top_above_the_reactants_eV": {"covered": {"rev-vdW-DF2": 0.8, "r²SCAN+rVV10": 0.9, "optB88-vdW": 0.56, "RPBE": 0.2, "range": "0.70 eV, 114% of their mean size (0.34 eV without RPBE)"}, "clean": {"rev-vdW-DF2": 0.35, "r²SCAN+rVV10": 0.41, "optB88-vdW": 0.22, "RPBE": 0.39}}, "top_above_the_free_molecule_eV": {"covered": {"rev-vdW-DF2": -2.44, "r²SCAN+rVV10": -2.75, "optB88-vdW": -2.63, "RPBE": 0.15, "range": "2.90 eV, 146% of their mean size (0.31 eV without RPBE)", "signs": "differ, but only by RPBE's"}, "clean": {"rev-vdW-DF2": -3.73, "r²SCAN+rVV10": -4.27, "optB88-vdW": -3.57, "RPBE": -0.64}}, "rise_of_the_top_from_the_clean_face_eV": {"rev-vdW-DF2": 1.29, "r²SCAN+rVV10": 1.52, "optB88-vdW": 0.94, "RPBE": 0.79, "range": "0.73 eV, 64% of their mean size (0.58 eV without RPBE)", "signs": "agree"}, "entrance": "PET-MAD pressed the molecule through the layer onto the slab and lifted it off in several ways, and DFT relaxed only the highest point of the lowest one or two, with the height of its centre held and springs that keep its bonds from stretching far, which can raise it. A point whose layer then moved by over 0.8 Å is passed over, so the easiest way in may be lower. It lay 3.9 Å from the slab, and at -0.68 eV against the free molecule in rev-vdW-DF2. So no clear barrier over the gas was seen, but the potential may hide one further in.", "rates": {"about": "By transition-state theory, at kT/h over the highest in free energy of the top and the two sides, with no tunnelling, diffusion or count of equivalent paths. Where two fragments meet, a constant is per site, and is to be multiplied by both coverages. The adsorbate's atoms vibrate harmonically on a rigid slab, with imaginary modes and those under 50 cm⁻¹ raised to that, which understates the entropy of what is loosely bound. They leave out the layer's own vibrations and the entropy of its arrangements. The products apart have no energy here, so no rise to them is counted.", "°C": [200, 300, 400], "forward": {"rev-vdW-DF2_zero_point_change_to_the_top_eV": -0.02, "rev-vdW-DF2_prefactor_over_the_top_at_300_°C_per_s": "5.6e+14", "log10_rate_constant_per_s": {"rev-vdW-DF2": [6.2, 7.9, 9.0], "r²SCAN+rVV10": [5.2, 7.0, 8.3], "optB88-vdW": [8.8, 9.9, 10.8], "RPBE": [12.7, 13.1, 13.1], "range": [7.5, 6.1, 4.8], "range_without_RPBE": [3.6, 2.9, 2.5]}}, "from_the_gas": {"about": "Of an ideal gas that is trapped at every collision, and then either leaves or takes this step, on 15 sites a nm². It assumes a free way to where the path begins, which may be a ready hole in the layer, so the real chance may be orders of magnitude lower.", "collisions_per_site_and_s_at_10_Pa": [5000.0, 4600.0, 4200.0], "log10_chance_per_collision_if_the_way_in_is_free": {"rev-vdW-DF2": [0.0, 0.0, 0.0], "r²SCAN+rVV10": [0.0, 0.0, 0.0], "optB88-vdW": [0.0, 0.0, 0.0], "RPBE": [-5.6, -5.3, -5.3], "range": [5.6, 5.3, 5.3], "range_without_RPBE": [0.0, 0.0, 0.0]}}}, "in_rev-vdW-DF2": {"apart": {"Ru(C6H6)(chd)*": "Ru to 5 Ru; C to 1 Ru (×4); C to 2 Ru"}, "along_the_path": {"before": {"eV_against_the_top_on_the_structures_mesh": -0.47, "parting_Ru1–C14_Å": 2.32, "bonded": "Ru to 5 Ru; C to 1 Ru (×4); C to 2 Ru"}, "top": {"eV_against_the_top_on_the_structures_mesh": 0.0, "parting_Ru1–C14_Å": 4.14, "bonded": "Ru to 5 Ru; C to 1 Ru (×4)"}, "after": {"eV_against_the_top_on_the_structures_mesh": 0.0, "parting_Ru1–C14_Å": 4.14, "bonded": "Ru to 5 Ru; C to 1 Ru (×4)"}}, "at_the_top": {"bonds_to_the_slab_Å": {"Ru1–Ru(s)": [2.44, 2.55, 2.58, 2.61, 2.67], "C16–Ru(s)": [2.49], "C18–Ru(s)": [2.32], "C20–Ru(s)": [2.24], "C24–Ru(s)": [2.37]}, "own_bonds_Å": {"C2–C4": 1.45, "C4–C6": 1.36, "C6–C8": 1.5, "C8–C11": 1.53, "C2–C14": 1.35, "C11–C14": 1.5, "Ru1–C16": 2.27, "C16–C18": 1.48, "C18–C20": 1.44, "C20–C22": 1.46, "C22–C24": 1.42, "Ru1–C26": 2.13, "C16–C26": 1.47, "C24–C26": 1.46}, "bader_charge_e": 0.04, "bader_charges_e": {"Ru1": 0.17, "C2": -0.02, "C4": -0.02, "C6": -0.07, "C8": 0.03, "C11": 0.05, "C14": -0.04, "C16": -0.16, "C18": -0.12, "C20": -0.1, "C22": -0.1, "C24": -0.1, "C26": -0.12}, "work_function_eV": {"the_layer_alone": 5.87, "with_it": 5.01}, "wavenumbers_cm-1": "35 49 77 80 89 109 117 123 133 137 171 181 209 248 295 309 322 415 469 481 515 542 554 555 596 687 729 743 758 782 796 821 839 842 854 871 909 932 937 946 958 962 979 995 997 1051 1092 1116 1130 1138 1145 1162 1221 1270 1282 1287 1309 1334 1349 1353 1360 1375 1398 1406 1412 1521 1600 2532 2877 2898 2978 2991 3005 3017 3026 3034 3060 3061 3069 3082 3095", "to_the_nearest_spectators_Å": ["H25–O(l) 2.19", "H7–O(l) 2.59", "H15–O(l) 2.64"], "structure_Å": "Ru1 0.00 0.00 0.42; C2 -2.89 3.24 2.31; H3 -3.90 3.45 1.94; C4 -1.89 4.29 2.30; H5 -2.22 5.32 2.12; C6 -0.58 4.02 2.57; H7 0.14 4.83 2.67; C8 -0.17 2.62 2.90; H9 0.75 2.60 3.49; H10 0.09 2.09 1.93; C11 -1.30 1.82 3.56; H12 -1.41 2.14 4.62; H13 -1.05 0.75 3.61; C14 -2.62 2.04 2.88; H15 -3.40 1.28 2.95; C16 1.42 -0.94 1.92; H17 1.62 -0.12 2.62; C18 2.56 -1.86 1.75; H19 3.43 -1.66 2.39; C20 2.33 -3.22 1.35; H21 3.01 -3.99 1.73; C22 0.96 -3.70 1.13; H23 0.82 -4.78 1.27; C24 -0.15 -2.88 1.48; H25 -1.05 -3.38 1.85; C26 0.06 -1.51 1.92; H27 -0.64 -1.16 2.69; Ru(s) -0.78 1.37 -1.59; Ru(s) 0.60 -1.15 -1.65; Ru(s) -2.06 -0.98 -0.85; Ru(s) 1.18 2.32 -0.16; Ru(s) 2.51 -0.18 -0.18; Ru(s) 3.72 -2.39 -0.19; Ru(s) -0.71 -3.34 -0.78; O(l) -2.86 -4.49 1.34; O(l) 0.34 6.50 0.70; O(l) -5.30 0.35 1.36"}}, "doubts": ["Some of these results are doubtful; see the notes after them."], "notes_on_the_results": {"doubts": ["Ru(C6H6)(chd)* has a ring that lies on the surface, and holds its Ru by only one carbon, so it's well on the way to splitting.", "Ru(C6H6)(chd)* on the clean face has a ring that lies on the slab, and holds its Ru by only one carbon, so it's well on the way to splitting.", "In rev-vdW-DF2 2 of 4 starts of Ru(C6H6)(chd)* on the clean face didn't stay as they were. The lowest of those became Ru(chd)* + C6H6*, 0.92 eV below the given state, which may be short-lived."]}, "run_times": ["a search for a fragment's layers with the learned potential PET-MAD (140 atoms): 4,876 s on 16 vCPUs (AMD EPYC).", "anneals by molecular dynamics, and relaxations with a learned potential, and not DFT (110 atoms): 48 s on one shared H100.", "relaxations with a learned potential, and not DFT (110 atoms): 1 s on one shared H100.", "rev-vdW-DF2 relaxation of a slab in our DFT code, 5 runs (110 atoms): 116 to 443 s each on 16 vCPUs (AMD EPYC, Intel Xeon).", "rev-vdW-DF2 single point on a slab in our DFT code, with a search for lower electronic states, 4 runs (110 to 137 atoms): 81 to 1,255 s each on 16 vCPUs (AMD EPYC, Intel Xeon).", "a search for a fragment's poses with the learned potential PET-MAD (127 atoms): 1,795 s on 16 vCPUs (AMD EPYC).", "a search for a step's saddles with the learned potential PET-MAD, 3 runs (127 to 137 atoms): 2,947 to 4,861 s each on 16 vCPUs (AMD EPYC).", "a search for a fragment's poses among spectators with the learned potential PET-MAD (137 atoms): 1,637 s on 16 vCPUs (Intel Xeon).", "rev-vdW-DF2 search for a saddle and its ends in our DFT code, with the learned potential PET-MAD choosing the steps, 2 runs (137 atoms): 3,530 to 5,455 s each on 16 vCPUs (AMD EPYC, Intel Xeon).", "r²SCAN+rVV10 single point on a slab in our DFT code, with a search for lower electronic states, 2 runs (110 to 137 atoms): 328 to 335 s each on 16 vCPUs (AMD EPYC).", "optB88-vdW single point on a slab in our DFT code, with a search for lower electronic states, 2 runs (110 to 137 atoms): 96 to 304 s each on 16 vCPUs (AMD EPYC, Intel Xeon).", "RPBE single point on a slab in our DFT code, with a search for lower electronic states, 2 runs (110 to 137 atoms): 61 to 78 s each on 16 vCPUs (AMD EPYC).", "rev-vdW-DF2 force constants of an adsorbate by finite differences in our DFT code, 5 runs (137 atoms): 1,242 to 4,009 s each on 16 vCPUs (AMD EPYC, Intel Xeon)."]}